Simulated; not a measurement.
{"formula": "Lu2Cu(SO4)2(TeO3)2", "space_group": "P-1", "property": "lattice thermal conductivity", "of": {"temperature_K": 600}, "method": {"name": "the phonons' Boltzmann equation with three-phonon, four-phonon and isotope scattering but none by spins, and wave-like tunnelling between branches, on forces from r²SCAN", "program": "The DFT code, phono3py 4.13 and FourPhonon 1.3, with our own scripts for the force constants", "known_error": "In our tests near 300 K, some in PBEsol, crystals that were too anharmonic for this method or had imaginary modes came out at 0.3 to 4 times the measured value."}, "notes": ["The forces are those of the antiferromagnetic state that was calculated, at 0 K. Heat that the spins carry is left out, and so is their scattering of phonons. That scattering would lower the lattice's part, above all where the spins are disordered. In our test at 300 K, MnF₂, MnO and MnTe, and NiO and Fe₂O₃ with a U, came out at 0.7 to 1.4 times their measured conductivities, but Cr₂O₃ at 3.4 times.", "Wavevectors q are in the reciprocal axes of the conventional cell.", "The values leave out spin–orbit coupling.", "The remaining notes are on the crystal's structure and ground state.", "r²SCAN can choose the wrong magnetic order, or give one to a crystal that really has none."], "caution": "Some of these results are doubtful; see the notes after them.", "values": {"conductivity_W_per_m_K": null}, "structure": {"cell": {"a": 5.331, "b": 8.102, "c": 8.128, "alpha": 114.96, "beta": 105.7, "gamma": 96.92}, "sites": [["Lu", "2i", 0.3269, 0.2666, 0.4659], ["Cu", "1a", 0, 0, 0], ["Te", "2i", 0.3738, 0.7365, 0.859], ["S", "2i", 0.0924, 0.7719, 0.2717], ["O", "2i", 0.0348, 0.2549, 0.9246], ["O", "2i", 0.0584, 0.8061, 0.773], ["O", "2i", 0.1079, 0.321, 0.6759], ["O", "2i", 0.1992, 0.9745, 0.416], ["O", "2i", 0.3213, 0.6844, 0.2818], ["O", "2i", 0.3724, 0.5773, 0.6103], ["O", "2i", 0.3851, 0.0742, 0.1499]], "relaxed_in": "r²SCAN", "starting_structure": "a measured one from the Crystallography Open Database"}, "ground_state": {"method": "r²SCAN", "program": "dft", "energy_above_hull_meV_per_atom": 0, "magnetic_order": "antiferromagnetic"}, "notes_on_the_results": {"notes": ["The conductivity isn't settled, since the calculation gives its phonons a mean width of 8.1% of their frequencies, which is too wide for the method, whose limit is 8%. That width may be the method's error, since the crystal has stiff bonds, with phonons up to 1225 cm⁻¹, and where such bonds swing, as in a molecular ion, this method can overstate four-phonon scattering. Without four-phonon scattering, whose calculated rates are unsure once they are so high, the mean width would be 3.9%. The fitted force constants give no imaginary phonon.", "The solution itself came to 1.14 W/(m K), as a mean over directions. That and the figures below may be far off, and count as no values. In our tests, crystals that were too anharmonic mostly came out at 0.4 to 0.9 times their measured conductivities, but CuI at 4 times. The force constants were fitted to the forces in 70 randomly displaced supercells, with Born charges found by perturbation theory with PBEsol+U, on the crystal as relaxed in that, with a U of 7 eV on Cu.", "By direction, the solution came to 1.55 W/(m K) along a, 0.90 along b and 0.91 along c, and its principal values are 0.72, 1.12 and 1.58. The lowest lies 33° from c.", "The heat capacity is 2.62 MJ/(m³ K). In displacements as large as classical thermal motion's, the cubic forces are 19% of the harmonic ones. The strongest bonds set that figure, which says little of a loosely held atom. Over all the modes, most of which carry little heat, the phonons' widths are on average 8.1% of their frequencies, and would be 3.9% without four-phonon scattering. Four-phonon collisions make 29% of the scattering of those that carry the heat.", "Half of the heat is carried by phonons below 39 cm⁻¹, and nine tenths below 255, in a spectrum that reaches 1225 and whose widest gap runs from 790 to 1018. Half is carried by free paths of over 8.7 nm, in modes that hold 0.56% of the heat capacity. Half is carried by phonons that are faster than 2.2 km/s, and half by those that live longer than 3.9 ps. These medians follow whichever modes still carry the heat, so more scattering can raise them. Those figures are of the mean over directions. In the worst one, half of the heat is carried by modes that hold 0.30% of the heat capacity, and the carriers' velocities have a median component that way of 1.3 km/s, and their lifetimes a median of 4.2 ps. In the best, those are 0.38%, 2.0 km/s and 3.4 ps.", "By frequency, in steps of 100 cm⁻¹ from zero, the shares of the heat are 81, 6, 5, 1, 1 and 1%, with 5% above 600. By branch, counted from the lowest at each wavevector, the first 6 carry 23, 29, 22, 2, 2 and 1%, and the other 57 together 19%.", "These are the 8 modes with the largest shares of the heat on this mesh of 225 wavevectors, each with its number of equivalent wavevectors, its frequency, speed and lifetime, and their joint share: branch 2 at q = (1/9, 0, 0), ×2, 18 cm⁻¹, 2.8 km/s, 27 ps, 5.5%; branch 3 at q = (1/9, 0, 0), ×2, 35 cm⁻¹, 4.6 km/s, 9.8 ps, 5.4%; branch 1 at q = (1/9, 0, 0), ×2, 16 cm⁻¹, 2.2 km/s, 17 ps, 2.2%; branch 3 at q = (0, 1/5, −1/5), ×2, 39 cm⁻¹, 3.9 km/s, 4.3 ps, 2.2%; branch 2 at q = (0, 1/5, 0), ×2, 25 cm⁻¹, 2.6 km/s, 10.0 ps, 2.1%; branch 3 at q = (1/9, 0, −1/5), ×2, 43 cm⁻¹, 4.0 km/s, 4.2 ps, 2.1%; branch 3 at q = (0, 1/5, 0), ×2, 36 cm⁻¹, 3.7 km/s, 4.5 ps, 2.0%; branch 3 at q = (1/9, −1/5, 0), ×2, 41 cm⁻¹, 4.0 km/s, 4.2 ps, 2.0%. The modes nearest Γ also stand for the longer waves that the mesh misses, so their shares, and those of the lowest frequencies, depend on the mesh. The four-phonon rates are sampled at random, so the lifetime and share of a mode that is scattered mostly that way can be far off.", "It would be 36% higher without four-phonon scattering, the same with one isotope of each element, and the same by relaxation times, which treat every collision as resisting the flow. Tunnelling between modes gives 36% of it, or 0.41 W/(m K), which is left out of the shares of the heat above. Our own correction for the longest sound waves, which phono3py's mesh samples poorly, gives 12% of the conductivity. In grains of 100 nm, whose walls scatter every phonon, it is 1.04 W/(m K), or 91% as much. That includes 0.41 W/(m K) of tunnelling, which was calculated again with the walls' scattering added to the modes' widths. Of the heat in those grains, tunnelling aside, half is carried below 42 cm⁻¹ and nine tenths below 281, and the lowest three branches carry 71%. With tunnelling, the conductivity within such a grain is 1.39 W/(m K) along a, 0.83 along b and 0.84 along c. Tunnelling isn't calculated again for the mean values without four-phonon scattering and with one isotope of each element, but is held at 0.41 W/(m K).", "By the fitted force constants, the lowest optical mode at Γ is 66 cm⁻¹, with 50% of its kinetic energy on Lu, 24% on O and 23% on Te; and the lowest mode of the waves that double the cell, at q = (0, 1/2, 1/2), is 24 cm⁻¹, with 44% of its kinetic energy on Te, 27% on Lu and 17% on O. Under 40 cm⁻¹ the fit can be off by tens of cm⁻¹, and can hide a weak instability. A mode can be low because its atoms are heavy, so these shares needn't show which atom is held most loosely.", "At 600 K its phonons are strongly damped. Heat then also shifts their frequencies, which is left out, and can change the value by a third or more. The widths and the four-phonon share may be too high, and the conductivity too low, since the crystal has stiff bonds, with phonons up to 1225 cm⁻¹, and where such bonds swing, as in a molecular ion, this method can overstate four-phonon scattering.", "A separate calculation of its harmonic spectrum, by frozen waves, found no imaginary mode at its own wavevectors.", "The remaining notes are on the crystal's structure and ground state.", "Without a U, the gap in r²SCAN of a compound with moments on an open d shell can be several times too narrow."]}, "run_times": {"this_property": ["Drawing of randomly displaced supercells: 6 s on 4 vCPUs (AMD EPYC).", "r²SCAN single point, 74 runs (spin-polarised): from 59 s (126 atoms, 4 k-points) to 6.9 min (210 atoms, 2×2×2 k-mesh) on 16 vCPUs (Intel Xeon), summing to 3.7 h.", "PBEsol+U single point, 3 runs (42 atoms, spin-polarised): from 13 s (18 k-points) to 76 s (80 k-points) on 16 vCPUs (AMD EPYC), summing to 1.8 min.", "PBEsol+U search for the lowest filling of the orbitals (42 atoms, 6 k-points, spin-polarised, light settings): 33 s on 4 vCPUs (AMD EPYC).", "PBEsol+U relaxation (42 atoms, 18 k-points, spin-polarised, 8 steps): 46 s on 16 vCPUs (AMD EPYC).", "PBEsol+U single point with band energies, 2 runs (42 atoms, 80 k-points, spin-polarised): 85 s (bands at 29 k-points) and 1.9 min (bands at 96 k-points) on 16 vCPUs (AMD EPYC).", "PBEsol+U DFPT permittivity and Born charges with their ground state (42 atoms, 32 k-points, further k-points of its own for the field's response, spin-polarised): 8.0 min on 16 vCPUs (Intel Xeon).", "phono3py and FourPhonon, phonon Boltzmann transport with three-phonon scattering and randomly sampled four-phonon processes, after a fit of force constants to given forces (21 atoms, 225 three-phonon q-points): 11 min on 16 vCPUs (AMD EPYC).", "Together these used 66 vCPU-hours."]}}